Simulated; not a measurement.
{"formula": "Ba3MgIrO6", "space_group": "R-3c", "property": "Mössbauer parameters", "of": {"nucleus": "193Ir"}, "method": {"name": "r²SCAN", "program": "dft", "known_error": "These runs use the DFT code's usual PAW data, as the ground state did."}, "notes": ["The hyperfine field rests on the calculated magnetic order, leaves out its orbital and dipolar parts, which can be as large, and isn't given as a value. It has hardly been tested at this nucleus, and may be several times off.", "Spin–orbit coupling is left out, which can move the gradients at and beside Ir. In our tests it moved some heavy elements' by next to nothing, and Bi's in Bi₂Se₃ by over half.", "The gradients are those of the magnetic state, whose order, uneven filling of the orbitals or slight distortion can give a site a gradient or an asymmetry that the structure's symmetry forbids.", "The gradient at Ir depends on how its open d shell is filled, which spin–orbit coupling, left out here, can change. In our tests on four salts of Fe with nearly degenerate d orbitals, the splittings were mostly 1.6 to 3 times too large.", "The remaining notes are on the crystal's structure and ground state.", "The magnetic orders were compared without spin–orbit coupling, which is strong on Ir, and can change which is lowest.", "r²SCAN can choose the wrong magnetic order, or give one to a crystal that really has none."], "caution": "The crystal's structure or ground state is in some doubt; see the notes after the results.", "values": {"sites": {"Ir": {"isomer_shift_mm_per_s": -0.77, "quadrupole_splitting_mm_per_s": -4.02, "Vzz_1e21_V_per_m2": -25.6, "asymmetry": 0.33, "Vzz_axis": "towards a neighbouring O", "contact_hyperfine_field_T": null}}}, "structure": {"cell": {"a": 10.167, "c": 11.336}, "sites": [["Ba", "18e", 0.3632, 0, 0.25], ["Mg", "6a", 0, 0, 0.25], ["Ir", "6b", 0, 0, 0], ["O", "36f", 0.0172, 0.1615, 0.3845]], "relaxed_in": "r²SCAN", "starting_structure": "a guess, made by putting other elements into another crystal's structure, and relaxing or resizing it with learned potentials"}, "ground_state": {"method": "r²SCAN", "program": "dft", "energy_above_hull_meV_per_atom": 0, "magnetic_order": "ferromagnetic"}, "notes_on_the_results": {"notes": ["The parameters are for atoms at rest. Velocities are for the γ ray of 73 keV. The splitting has the sign of eQVzz, for the ground level's tabulated quadrupole moment Q of +751 mb (Stone, IAEA, INDC(NDS)-0833, 2021).", "At Ir the calculation gives a contact hyperfine field of −29.4 T, counted as positive along the crystal's net spin moment.", "By Löwdin's projections in the DFT code, Ir's d orbitals hold 7.07 electrons, and dxy + dx²−y² − (dxz + dyz)/2 − dz² is −0.48, with z along the axis of Vzz. These counts move charge from anions to cations, so they compare only between sites with like neighbours, and to about 0.03 electron. A positive imbalance makes Vzz more positive, but uneven p orbitals, which aren't counted, often outweigh it.", "The isomer shift is against Ir metal, from the density at the nucleus by a straight line that is fitted to the measured shifts of 7 sites. So few sites make the known error itself unsure, and five of them are complex ions, which we calculated in salts of our own choice.", "The remaining notes are on the crystal's structure and ground state.", "A distortion to a lower symmetry strains the crystal by up to 0.9% and shifts atoms by up to 0.05 Å, which is averaged out in the structure that is given.", "Without a U, the gap in r²SCAN of a compound with moments on an open d shell can be several times too narrow.", "We don't give the band gap with spin–orbit coupling, which is in doubt."]}, "run_times": {"this_property": ["r²SCAN single point with electric field gradients (22 atoms, 120 k-points, spin-polarised): 5.1 min on 4 vCPUs (Intel Xeon).", "r²SCAN single point (22 atoms, 120 k-points, spin-polarised): 55 s on 16 vCPUs (AMD EPYC).", "Together these used 35 vCPU-minutes."]}}